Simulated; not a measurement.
{"formula": "Hf4GeSiC2", "space_group": "P-6m2", "property": "plasma frequency and Fermi velocity", "method": {"name": "r²SCAN", "program": "The DFT code and BoltzTraP2 26.3.1", "known_error": "In our tests on 28 metals, its plasma frequencies missed the measured ones by 13% in the median and were mostly too high, most of all in the magnets Fe and FeSn, at 1.7 and 2.6 times the measured."}, "notes": ["BoltzTraP2 interpolated the bands from 2240 irreducible k-points. The sums over the Fermi surface are at 300 K, without spin–orbit coupling. The plasma frequency is Drude's, unscreened. All electrons are taken to have one mean free path λ, which isn't calculated. Correlations that make electrons heavier are left out."], "structure": {"cell": {"a": 3.282, "c": 13.407}, "sites": [["Hf", "2g", 0, 0, 0.3465], ["Hf", "2h", "1/3", "2/3", 0.1582], ["Ge", "1a", 0, 0, 0], ["Si", "1d", "1/3", "2/3", 0.5], ["C", "2i", "2/3", "1/3", 0.2511]], "relaxed_in": "r²SCAN", "starting_structure": "a calculated one from the Open Quantum Materials Database"}, "values": {"plasma_frequency_eV": 4.85, "rms_fermi_velocity_1e5_m_per_s": 6.32, "resistivity_times_mean_free_path_1e-16_ohm_m2": 14.3, "lowest_plasma_frequency_eV": 4.24, "highest_plasma_frequency_eV": 5.13, "resistivity_times_mean_free_path_along_best_axis_1e-16_ohm_m2": 13.7, "resistivity_times_mean_free_path_along_worst_axis_1e-16_ohm_m2": 15.6}, "ground_state": {"method": "r²SCAN", "program": "dft", "energy_above_hull_meV_per_atom": 86, "magnetic_order": "none"}, "notes_on_the_results": {"notes": ["The plasma frequency is 5.13 eV in the ab plane and 4.24 along c, with a root mean square of 4.85. On their own k-mesh, these sums have 0.35 states per eV and atom at the Fermi level.", "The resistivity times λ is 13.7 × 10⁻¹⁶ Ω m² in the ab plane and 15.6 along c, with a harmonic mean of 14.3."]}, "run_times": {"this_property": ["r²SCAN single point with band energies, 2 runs (8 atoms, 432 k-points): 26 s (bands at 72 k-points) and 34 s (bands at 132 k-points) on 4 vCPUs (AMD EPYC).", "r²SCAN single point with band energies, 7 runs (8 atoms, 432 k-points): from 14 s (bands at 320 k-points) to 61 s (bands at 2,240 k-points) on 16 vCPUs (AMD EPYC), summing to 3.0 min.", "BoltzTraP2, band interpolation and Boltzmann transport, 5 runs (8 atoms, 6 bands): from 8 s (320 irreducible k-points) to 54 s (2,240 irreducible k-points) on 4 vCPUs (AMD EPYC), summing to 97 s.", "Together these used 58 vCPU-minutes."]}}